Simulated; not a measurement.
{"formula": "CaCrO(PO4)", "space_group": "C2/c", "property": "band gap", "method": {"name": "HSE06, without phonons or spin–orbit coupling", "program": "dft", "known_error": "In our tests on 44 magnetic insulators of 3d metals, HSE06 missed the measured gap, mostly an edge of absorption, by 0.7 eV on average, and was usually too wide."}, "notes": ["Whether the gap is direct is judged in the zone of the magnetic cell, which is twice as large as the crystal's primitive cell and folds its bands.", "Excitations within a partly filled d shell can absorb light far below this gap.", "The remaining notes are on the crystal's structure and ground state.", "r²SCAN+U can choose the wrong magnetic order, or give one to a crystal that really has none."], "structure": {"cell": {"a": 6.556, "b": 8.622, "c": 6.942, "beta": 113.75}, "sites": [["Ca", "4e", 0, 0.3284, 0.25], ["Cr", "4a", 0, 0, 0], ["P", "4e", 0, 0.6813, 0.25], ["O", "4e", 0, 0.0785, 0.25], ["O", "8f", 0.1035, 0.2164, 0.6292], ["O", "8f", 0.1741, 0.4265, 0.9106]], "relaxed_in": "r²SCAN+U (U = 1 eV on Cr)", "starting_structure": "a calculated one from the Alexandria database"}, "values": {"band_gap_eV": 3.83, "gap_type": "indirect", "least_direct_gap_eV": 3.88, "sizes_of_the_largest_moments_within_atomic_spheres_μB": {"Cr": 2.3}}, "ground_state": {"method": "r²SCAN+U", "program": "dft", "energy_above_hull_meV_per_atom": 65, "band_gap_eV": 2.29, "magnetic_order": "antiferromagnetic"}, "run_times": {"this_property": ["HSE06 single point with band energies (32 atoms, 24 k-points, bands at 6 k-points, spin-polarised): 1.8 min on 16 vCPUs (AMD EPYC)."]}}